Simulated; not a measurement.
{"formula": "TaNbIr6", "space_group": "P4/mmm", "property": "Mössbauer parameters", "of": {"nucleus": "193Ir"}, "method": {"name": "r²SCAN", "program": "dft", "known_error": "These runs use's own PAW data, which differ from the ground state's."}, "notes": ["Spin–orbit coupling is left out, which can move the gradients at and beside Ta and Ir. In our tests it moved some heavy elements' by next to nothing, and Bi's in Bi₂Se₃ by over half."], "caution": "Some of these results are doubtful; see the notes after them.", "structure": {"cell": {"a": 5.513, "c": 3.9}, "sites": [["Ta", "1a", 0, 0, 0], ["Nb", "1c", 0.5, 0.5, 0], ["Ir", "2f", 0, 0.5, 0], ["Ir", "4k", 0.2501, 0.2501, 0.5]], "relaxed_in": "r²SCAN", "starting_structure": "a calculated one from the Alexandria database"}, "values": {"sites": {"Ir1": {"isomer_shift_mm_per_s": 0.52, "quadrupole_splitting_mm_per_s": -0.25, "Vzz_1e21_V_per_m2": -1.61, "asymmetry": 0.34, "Vzz_axis": "along c"}, "Ir2": {"isomer_shift_mm_per_s": 0.52, "quadrupole_splitting_mm_per_s": -0.23, "Vzz_1e21_V_per_m2": -1.49, "asymmetry": 0.07, "Vzz_axis": "at right angles to c"}}, "mean_isomer_shift_mm_per_s": 0.52}, "ground_state": {"method": "r²SCAN", "program": "dft", "energy_above_hull_meV_per_atom": 6, "magnetic_order": "none"}, "notes_on_the_results": {"notes": ["The parameters are for atoms at rest. Velocities are for the γ ray of 73 keV. The splitting has the sign of eQVzz, for the ground level's tabulated quadrupole moment Q of +751 mb (Stone, IAEA, INDC(NDS)-0833, 2021). A site's number counts its element's sites in the structure's order.", "At Ir1, a coarser mesh of k-points changes the quadrupole splitting by 0.03 mm/s.", "At Ir2, a coarser mesh of k-points changes the quadrupole splitting by 0.04 mm/s.", "By Löwdin's projections in the DFT code, Ir1's d orbitals hold 7.90 electrons, and dxy + dx²−y² − (dxz + dyz)/2 − dz² is +0.03, with z along the axis of Vzz; Ir2's d orbitals hold 7.89 electrons, and dxy + dx²−y² − (dxz + dyz)/2 − dz² is +0.03, with z along the axis of Vzz. These counts move charge from anions to cations, so they compare only between sites with like neighbours, and to about 0.03 electron. A positive imbalance makes Vzz more positive, but uneven p orbitals, which aren't counted, often outweigh it.", "The isomer shift is against Ir metal, from the density at the nucleus by a straight line that is fitted to the measured shifts of 7 sites. So few sites make the known error itself unsure, and five of them are complex ions, which we calculated in salts of our own choice."]}, "run_times": {"this_property": ["r²SCAN single point with electric field gradients (8 atoms, 3,328 k-points): 68 s on 4 vCPUs (Intel Xeon).", "r²SCAN single point with electric field gradients on a coarser k-mesh as a check (8 atoms, 1,568 k-points): 1.7 min on 4 vCPUs (Intel Xeon).", "r²SCAN single point (8 atoms, 784 k-points): 22 s on 4 vCPUs (AMD EPYC).", "Together these used 13 vCPU-minutes."]}}